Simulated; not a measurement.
{"formula": "K2H(BH4)", "space_group": "Imm2", "property": "effective masses", "method": {"name": "r²SCAN without spin–orbit coupling or phonons, as the bare bands' conductivity masses, averaged over each edge's carriers at 300 K", "program": "The DFT code and BoltzTraP2 26.3.1", "known_error": "We have no test on bands as narrow as its holes', whose masses depend strongly on the functional, and whose real carriers often hop as small polarons, while in our tests the electrons' masses of 12 semiconductors were 8% off HSE06's."}, "notes": ["A carrier's mass is the harmonic mean over directions.", "The distance to the next band is the least at one k-point, among the states within 0.1 eV of the edge.", "Coordinates of k are in the reciprocal axes of the conventional cell.", "The remaining notes are on the crystal's structure and ground state.", "The gap in r²SCAN is typically 20 to 30% too narrow, by our tests."], "values": {"electron_mass_mₑ": 0.96, "electron_masses_by_direction_mₑ": {"along c": 0.7, "along b": 1.1, "along a": 1.3}, "electron_density_of_states_mass_mₑ": 1.5, "effective_density_of_conduction_states_at_300_K_per_cm3": 4.5e+19, "conduction_bottom_at": "zone-boundary point k = (0, 0.5, 0.5)", "distance_to_the_next_conduction_band_eV": 0.51, "hole_mass_mₑ": 3.6, "hole_masses_by_direction_mₑ": {"along c": 3.0, "along b": 3.4, "along a": 5.0}, "hole_density_of_states_mass_mₑ": 6.8, "effective_density_of_valence_states_at_300_K_per_cm3": 4.5e+20, "valence_top_at": "zone-boundary point k = (0, 0.5, 0.5)", "distance_to_the_next_valence_band_eV": "over 3"}, "structure": {"cell": {"a": 4.769, "b": 7.631, "c": 6.149}, "sites": [["K", "4d", 0, 0.2272, 0], ["B", "2a", 0, 0, 0.4326], ["H", "2b", 0, 0.5, 0.3648], ["H", "4c", 0.2089, 0, 0.3159], ["H", "4d", 0, 0.1306, 0.5459]], "relaxed_in": "r²SCAN", "starting_structure": "a calculated one from the Alexandria database"}, "ground_state": {"method": "r²SCAN", "program": "dft", "energy_above_hull_meV_per_atom": 54, "magnetic_order": "none"}, "notes_on_the_results": {"notes": ["Holes, whose edge lies at the zone-boundary point k = (0, 0.5, 0.5): 3.00 mₑ along c, 3.36 along b and 5.01 along a, with a harmonic mean of 3.61. Their density-of-states mass, with all bands and valleys, is 6.81 mₑ. At the edge's own wavevector, the next band lies 3.34 eV lower. Among the states within 0.1 eV of the edge, that vertical distance falls to about 3.22 eV."]}, "run_times": {"this_property": ["r²SCAN single point with band energies, 2 runs (8 atoms, 75 k-points): 8 s (bands at 102 k-points) and 13 s (bands at 152 k-points) on 4 vCPUs (Intel Xeon).", "r²SCAN single point with band energies, 3 runs (8 atoms, 75 k-points): from 5 s to 7 s (both of those: bands at 320 k-points) on 16 vCPUs (Intel Xeon), summing to 18 s.", "BoltzTraP2, band interpolation and Boltzmann transport (8 atoms, 2 bands, 508 irreducible k-points): 8 s on 4 vCPUs (AMD EPYC).", "Together these used 6.7 vCPU-minutes."]}}